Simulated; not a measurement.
{"formula": "BaPtO3", "space_group": "P6_3mc", "property": "band gap under pressure", "method": {"name": "r²SCAN, from cells of slightly less and more volume with the shape and atoms relaxed, at 0 K", "program": "dft", "known_error": "In our tests of r²SCAN on nine mostly stiff crystals without moments, the gap's dE/d ln V was on average 1.0 eV from the measured one and its dE/dP 7 meV per GPa, though a soft crystal's error per GPa can be many times that."}, "notes": ["The slopes leave out spin–orbit coupling, which can change them.", "The remaining notes are on the crystal's structure and ground state.", "In our tests on compounds of Rh, Ir, Pd, Pt or Au with oxygen or a halogen, the gap in r²SCAN was typically 30 to 50% narrower than HSE06's, which may itself be too wide.", "With spin–orbit coupling a gap in r²SCAN is usually too narrow, so it needn't be nearer the real one than the gap without."], "caution": "Some of these results are doubtful; see the notes after them.", "structure": {"cell": {"a": 5.703, "c": 5.557}, "sites": [["Ba", "2b", "1/3", "2/3", 0], ["Pt", "2a", 0, 0, 0.1271], ["O", "6c", 0.1502, 0.8498, 0.3757]], "relaxed_in": "r²SCAN", "starting_structure": "a calculated one from the Alexandria database"}, "values": {"gap_slope_with_pressure_meV_per_GPa": null, "gap_slope_with_log_volume_eV": null, "least_direct_gap_slope_with_log_volume_eV": -1.12, "hydrostatic_bulk_modulus_GPa": 68.5}, "ground_state": {"method": "r²SCAN", "program": "dft", "energy_above_hull_meV_per_atom": 23, "band_gap_eV": 2.4, "band_gap_with_spin_orbit_eV": 2.23, "magnetic_order": "none"}, "notes_on_the_results": {"notes": ["With 2% less and more volume (steps of 0.02 in ln V), and the shape and atoms relaxed, the pressure changes by +1.46 and −1.28 GPa, which is a bulk modulus of 68.5 GPa. Each 1% of volume changes a by 0.41% and c by 0.18%.", "The r²SCAN gap changes by −13 meV when squeezed and by −4 meV when stretched. Those make no single slope, as the bottom of the conduction bands moves to another k-point when stretched. The squeezed side alone gives a dE/d ln V of 0.63 eV and the stretched side −0.18, and neither counts as a result.", "The least direct gap changes by +23 meV when squeezed and by −22 meV when stretched, so its dE/d ln V is −1.12 eV and its dE/dP is 16.3 meV per GPa.", "The remaining notes are on the crystal's structure and ground state.", "The crystal lies 23 meV per atom above another structure of this formula, one built by analogy with a form of BaMnO₃, in space group P6_3cm."]}, "run_times": {"this_property": ["r²SCAN relaxation in a fixed cell, 5 runs (10 atoms, 7×7×7 k-mesh): from 7 s (1 step) to 13 s (4 steps) on 16 vCPUs (AMD EPYC), summing to 49 s.", "r²SCAN single point with band energies, 3 runs (10 atoms, 4×4×4 k-mesh, bands at 43 k-points): 13 to 18 s each on 4 vCPUs (AMD EPYC), summing to 46 s.", "Together these used 16 vCPU-minutes."]}}